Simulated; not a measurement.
{"formula": "Zr5Ga2Ge", "space_group": "I4/mcm", "property": "relaxed structure and formation energy", "method": {"name": "r²SCAN", "program": "dft", "known_error": "On alloys and other crystals with few anions or none in our tests, it missed measured formation enthalpies by 0.05 eV per atom and volumes by 1.5% on average. Its competing phases and elements may have used any of our builds. Put on one zero, their energies agreed within 0.13 meV per atom in nine of ten, but about one magnetic run in fifty ended in another state."}, "notes": ["A learned potential took the relaxation's first steps, and DFT finished it. No distortion of lower symmetry was looked for, except any that an order of spins or orbitals brings, so the crystal may be unstable against one.", "The hull is built from a list of measured and predicted phases of these elements, in the same method. Most of those were relaxed by a learned potential and then loosely by DFT, which in a few left the potential's cell as it was.", "In our tests the cohesive energies of 22 transition metals missed by 0.4 eV per atom on average, and a compound carries its elements' errors in proportion.", "The states at the Fermi level are averaged over about 0.1 eV.", "A label such as Zr1 counts that element's sites, in the structure's order.", "The formation energy is relative to ω-Zr (lower in r²SCAN than its usual form), α-Ga and diamond Ge.", "Our list of phases has no other structure of this formula, so none was compared.", "r²SCAN can give a metal moments that are too large, or that the real one lacks, and can choose the wrong order."], "structure": {"cell": {"a": 7.165, "c": 12.597}, "sites": [["Zr", "4c", 0, 0, 0], ["Zr", "16l", 0.1681, 0.6681, 0.1505], ["Ga", "8h", 0.3711, 0.8711, 0], ["Ge", "4a", 0, 0, 0.25]], "relaxed_in": "r²SCAN", "before_relaxation": {"source": "a calculated one from the Alexandria database", "space_group": "I4/mcm", "cell": {"a": 7.206, "c": 12.432}, "sites": [["Zr", "4c", 0, 0, 0], ["Zr", "16l", 0.1619, 0.6619, 0.153], ["Ga", "8h", 0.3671, 0.8671, 0], ["Ge", "4a", 0, 0, 0.25]]}}, "values": {"formation_energy_eV_per_atom": -0.638, "energy_above_hull_meV_per_atom": 52, "cohesive_energy_eV_per_atom": 5.39, "band_gap_eV": 0.0, "states_at_fermi_level_per_eV_per_atom": 0.68, "unenhanced_sommerfeld_coefficient_mJ_per_K2_per_mol_of_atoms": 1.6, "density_g_per_cm3": 6.86, "volume_Å3_per_atom": 20.21, "magnetic_order": "ferromagnetic", "kind_of_order_is_decided_in_this_method": true, "net_moment_μB_per_formula_unit": 3.6, "dimensions_of_bonding": 3, "is_polar": false, "nearest_neighbours_Å": {"Ga–Ga": 2.61, "Zr–Ga": 2.8, "Zr–Ge": 2.95}, "neighbours": {"Zr1": "4 Ga at 2.81 Å, 2 Ge at 3.15 Å and 8 Zr at 3.27 Å", "Zr2": "3 Ga (1 at 2.80 and 2 at 2.86 Å), 2 Ge at 2.95 Å and 11 Zr at 3.01 to 3.79 Å", "Ga": "1 Ga at 2.61 Å and 8 Zr (2 at 2.80, 2 at 2.81 and 4 at 2.86 Å)", "Ge": "10 Zr (8 at 2.95 and 2 at 3.15 Å)"}, "lowest_mixture_of_other_formulas": [{"formula": "Zr4GaGe", "space_group": "I422", "share_of_atoms": 0.75, "formation_energy_eV_per_atom": -0.679, "structure_is_by_analogy": true}, {"formula": "ZrGa", "space_group": "I4_1/amd", "share_of_atoms": 0.25, "formation_energy_eV_per_atom": -0.724, "structure_is_from": "the Materials Project"}], "energy_above_that_mixture_meV_per_atom": 52}, "run_times": {"relaxation_and_ground_state": ["The learned potential PET-MAD, first guess at the structure, which DFT may not use (16 atoms): 11 s on 4 vCPUs (AMD EPYC).", "r²SCAN single point, 4 runs (16 atoms): from 26 s (128 k-points, light settings) to 58 s (128 k-points, spin-polarised, light settings) on 4 vCPUs (Intel Xeon), summing to 3.0 min.", "r²SCAN single point, 16 runs (spin-polarised): from 14 s (16 atoms, 128 k-points, light settings) to 2.7 min (32 atoms, 144 k-points) on 16 vCPUs, summing to 16 min.", "r²SCAN relaxation, 4 runs (spin-polarised, 5 steps): from 24 s (16 atoms, 147 k-points) to 2.9 min (64 atoms, 32 k-points) on 16 vCPUs, summing to 5.3 min.", "r²SCAN single point, 4 runs (spin-polarised, light settings): from 1.8 min (32 atoms, 64 k-points) to 8.1 min (64 atoms, 32 k-points) on 16 vCPUs, summing to 16 min.", "r²SCAN single point with band energies (16 atoms, 288 k-points, bands at 94 k-points, spin-polarised): 42 s on 16 vCPUs (Intel Xeon).", "Together these used 10 vCPU-hours."]}}